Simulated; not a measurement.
{"formula": "NbF5", "space_group": "Pnma", "property": "refractive index and optical absorption", "method": {"name": "r²SCAN+rVV10 by independent particles, moved to HSE06's gap, without excitons, local fields, phonons or spin–orbit coupling", "program": "dft", "known_error": "In our tests on 54 crystals with direct gaps over 1.2 eV, it missed the refractive index measured below the gap by 3% on average, while Abbe numbers were about a quarter too high, and absorption near the edge was often only half the measured."}, "notes": ["Local fields would lower the index and the absorption most for light polarised perpendicular to its chains.", "The onsets share the error of HSE06's gap. We have no test on such crystals, and in our tests on other compounds of early transition metals HSE06 was usually wider than the measured gap, mostly an edge of absorption, by 0.4 to 1.0 eV.", "The remaining notes are on the crystal's structure and ground state.", "The gap of a halide in r²SCAN+rVV10 is typically 25 to 35% too narrow, by our tests."], "values": {"refractive_index_at_long_wavelengths": 1.55, "electronic_permittivity": 2.39, "refractive_index_at_589_nm": 1.56, "refractive_index_at_589_nm_by_polarisation": {"along a": 1.55, "along b": 1.6, "along c": 1.53}, "birefringence_at_long_wavelengths": 0.067, "birefringence_at_589_nm": 0.072, "abbe_number": 52, "onset_of_direct_absorption_at_1_per_μm_eV": 7.54, "onset_above_band_gap_eV": 0.44, "onset_of_direct_absorption_at_10_per_μm_eV": 7.8, "direct_absorption_at_589_nm_per_μm": 0, "efficiency_of_an_ideal_solar_cell_0.5_μm_thick_by_direct_absorption_percent": 0.0}, "structure": {"cell": {"a": 5.345, "b": 8.64, "c": 8.018}, "sites": [["Nb", "4c", 0.2335, 0.25, 0.0594], ["F", "4c", 0.048, 0.25, 0.5303], ["F", "4c", 0.0547, 0.25, 0.8659], ["F", "4c", 0.4247, 0.25, 0.2905], ["F", "8d", 0.2247, 0.0384, 0.1034]], "relaxed_in": "r²SCAN+rVV10", "starting_structure": "a guess, made by putting other elements into another crystal's structure, and relaxing or resizing it with learned potentials"}, "ground_state": {"method": "r²SCAN+rVV10", "program": "dft", "energy_above_hull_meV_per_atom": 25, "magnetic_order": "none"}, "notes_on_the_results": {"notes": ["Every transition is moved up by 1.46 eV, which makes the least direct gap 7.11 eV, as in HSE06. That is also its band gap.", "The transition across r²SCAN+rVV10's least direct gap, at Γ, is weak: its Kane energy 2|p|²/m is 0.02 eV, as a mean over polarisations (0.00 along a, 0.06 along b and 0.00 along c). That is summed over the 2 transitions within about 0.03 eV of the lowest. The first transition at that point whose mean Kane energy is 1 eV or more lies 0.73 eV higher.", "Direct absorption that is under 1 per μm, but can still matter in a thick piece, begins at the least direct gap of 7.11 eV.", "Some polarisation reaches 1 per μm at 7.20 eV, and at 7.60 eV all of them do, a spread of 0.40 eV. By axis, it is first reached at 7.58 eV along a, 7.20 eV along b and 7.52 eV along c. In between, the strongest absorption falls back to 0.80 per μm, at 7.52 eV.", "Up to 14 eV, the mean ε₂, smoothed by 0.1 eV, has peaks of 5.6 at 8.4 eV, 0.80 at 10.1 eV, 4.4 at 12.0 eV and 4.6 at 12.8 eV.", "The remaining notes are on the crystal's structure and ground state.", "The crystal lies 25 meV per atom above another structure of this formula, one from the Materials Project in space group C2/m."]}, "run_times": {"this_property": ["HSE06 single point (24 atoms, 16 k-points): 16 s on 16 vCPUs (AMD EPYC).", "r²SCAN+rVV10 single point with independent-particle optics (24 atoms, 54 k-points, 199 bands, k·p interpolation between the k-points): 2.0 min on 4 vCPUs (AMD EPYC).", "r²SCAN+rVV10 single point with independent-particle optics (24 atoms, 54 k-points, 1 k-point for the optics, 72 empty bands): 44 s on 4 vCPUs (AMD EPYC).", "Together these used 15 vCPU-minutes."]}}